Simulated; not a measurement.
{"formula": "Ba3InGa4", "space_group": "C2/m", "property": "relaxed structure and formation energy", "method": {"name": "r²SCAN", "program": "dft", "known_error": "On alloys and other crystals with few anions or none in our tests, it missed measured formation enthalpies by 0.05 eV per atom and volumes by 1.5% on average. Its competing phases and elements may have used any of our builds. Put on one zero, their energies agreed within 0.13 meV per atom in nine of ten, but about one magnetic run in fifty ended in another state."}, "notes": ["The hull is built from a list of measured and predicted phases of these elements, in the same method. Most of those were relaxed by a learned potential and then loosely by DFT, which in a few left the potential's cell as it was.", "The states at the Fermi level are averaged over about 0.1 eV.", "A label such as Ba1 counts that element's sites, in the structure's order.", "The formation energy is relative to bcc Ba, tetragonal In and α-Ga.", "Our list of phases has no other structure of this formula, so none was compared."], "values": {"formation_energy_eV_per_atom": -0.475, "energy_above_hull_meV_per_atom": 103, "cohesive_energy_eV_per_atom": 2.96, "band_gap_eV": 0.0, "states_at_fermi_level_per_eV_per_atom": 0.52, "unenhanced_sommerfeld_coefficient_mJ_per_K2_per_mol_of_atoms": 1.23, "density_g_per_cm3": 5.35, "volume_Å3_per_atom": 31.28, "magnetic_order": "none", "dimensions_of_bonding": 3, "is_polar": false, "nearest_neighbours_Å": {"Ga–Ga": 2.61, "Ba–Ga": 3.34, "Ba–In": 3.59}, "neighbours": {"Ba1": "4 Ga at 3.56 Å, 4 In at 3.77 Å and 4 Ba at 4.20 Å", "Ba2": "9 Ga at 3.34 to 4.11 Å, 2 In at 3.59 Å and 3 Ba at 4.20 Å", "In": "8 Ba (4 at 3.59 and 4 at 3.77 Å)", "Ga1": "5 Ga (2 at 2.61, 1 at 2.70 and 2 at 2.79 Å) and 4 Ba (1 at 3.34, 2 at 3.41 and 1 at 3.62 Å)", "Ga2": "3 Ga (2 at 2.61 and 1 at 2.70 Å) and 6 Ba (2 at 3.56, 2 at 3.76 and 2 at 3.78 Å)"}, "lowest_mixture_of_other_formulas": [{"formula": "BaGa2", "space_group": "P6/mmm", "share_of_atoms": 0.75, "formation_energy_eV_per_atom": -0.577, "structure_is_from": "the Materials Project"}, {"formula": "BaIn", "space_group": "Cmcm", "share_of_atoms": 0.25, "formation_energy_eV_per_atom": -0.579, "structure_is_from": "the Materials Project"}], "energy_above_that_mixture_meV_per_atom": 103}, "structure": {"cell": {"a": 19.16, "b": 4.201, "c": 6.267, "beta": 97.16}, "sites": [["Ba", "2a", 0, 0, 0], ["Ba", "4i", 0.153, 0, 0.5748], ["In", "2d", 0, 0.5, 0.5], ["Ga", "4i", 0.2325, 0, 0.1301], ["Ga", "4i", 0.3486, 0, 0.9274]], "relaxed_in": "r²SCAN", "before_relaxation": {"source": "a calculated one from the Alexandria database", "space_group": "C2/m", "cell": {"a": 19.227, "b": 4.288, "c": 6.254, "beta": 98}, "sites": [["Ba", "2a", 0, 0, 0], ["Ba", "4i", 0.1528, 0, 0.5725], ["In", "2d", 0, 0.5, 0.5], ["Ga", "4i", 0.2332, 0, 0.1327], ["Ga", "4i", 0.3506, 0, 0.929]]}}, "notes_on_the_results": {"notes": ["DFT reaches this structure both by itself and after a learned potential has taken the relaxation's first steps. No distortion of lower symmetry was looked for, except any that an order of spins or orbitals brings, so the crystal may be unstable against one.", "No moments survive from a start with parallel spins."]}, "run_times": {"relaxation_and_ground_state": ["The learned potential PET-MAD, first guess at the structure, which DFT may not use (8 atoms): 11 s on 4 vCPUs (AMD EPYC).", "r²SCAN single point, 3 runs (8 atoms): from 13 s (144 k-points, light settings) to 21 s (36 k-points, spin-polarised) on 4 vCPUs (AMD EPYC), summing to 54 s.", "r²SCAN single point, 2 runs (8 atoms): 7 s (144 k-points, spin-polarised, light settings) and 9 s (384 k-points) on 16 vCPUs (AMD EPYC).", "r²SCAN relaxation, 3 runs (8 atoms): from 7 s (80 k-points, 5 steps) to 17 s (384 k-points, 6 steps) on 16 vCPUs (AMD EPYC), summing to 33 s.", "r²SCAN single point with band energies (8 atoms, 200 k-points, bands at 282 k-points): 12 s on 16 vCPUs (AMD EPYC).", "Together these used 21 vCPU-minutes."]}}